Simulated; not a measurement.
{"formula": "Ti3Nb2Mo", "space_group": "P2_1/m", "property": "plasma frequency and Fermi velocity", "method": {"name": "r²SCAN", "program": "The DFT code and BoltzTraP2 26.3.1", "known_error": "In our tests on 28 metals, its plasma frequencies missed the measured ones by 13% in the median and were mostly too high, most of all in the magnets Fe and FeSn, at 1.7 and 2.6 times the measured."}, "notes": ["BoltzTraP2 interpolated the bands from 2038 irreducible k-points. The sums over the Fermi surface are at 300 K, without spin–orbit coupling. The plasma frequency is Drude's, unscreened. All electrons are taken to have one mean free path λ, which isn't calculated. Correlations that make electrons heavier are left out."], "values": {"plasma_frequency_eV": 3.53, "rms_fermi_velocity_1e5_m_per_s": 2.83, "resistivity_times_mean_free_path_1e-16_ohm_m2": 12.4, "lowest_plasma_frequency_eV": 3.13, "highest_plasma_frequency_eV": 4.14, "resistivity_times_mean_free_path_along_best_axis_1e-16_ohm_m2": 9.45, "resistivity_times_mean_free_path_along_worst_axis_1e-16_ohm_m2": 16.0}, "structure": {"cell": {"a": 5.661, "b": 4.537, "c": 7.935, "beta": 90.02}, "sites": [["Ti", "2e", 0.0052, 0.25, 0.2723], ["Ti", "2e", 0.3177, 0.25, 0.5741], ["Ti", "2e", 0.5126, 0.25, 0.2408], ["Nb", "2e", 0.1812, 0.25, 0.9181], ["Nb", "2e", 0.6799, 0.25, 0.9039], ["Mo", "2e", 0.8198, 0.25, 0.5837]], "relaxed_in": "r²SCAN", "starting_structure": "a calculated one from the Alexandria database"}, "ground_state": {"method": "r²SCAN", "program": "dft", "energy_above_hull_meV_per_atom": 23, "magnetic_order": "none"}, "notes_on_the_results": {"notes": ["The plasma frequency is 4.14 eV at 7° from a, 3.21 along b and 3.13 at 7° from the normal to the ab plane, with a root mean square of 3.53. On their own k-mesh, these sums have 1.01 states per eV and atom at the Fermi level.", "The resistivity times λ is 9.45 × 10⁻¹⁶ Ω m² at 10° from a, 13.7 along b and 16.0 at 10° from the normal to the ab plane, with a harmonic mean of 12.4."]}, "run_times": {"this_property": ["r²SCAN single point with band energies, 8 runs (12 atoms, 224 k-points): from 13 s (bands at 102 k-points) to 42 s (bands at 320 k-points) on 16 vCPUs (AMD EPYC), summing to 3.6 min.", "BoltzTraP2, band interpolation and Boltzmann transport, 4 runs (12 atoms, 13 bands): from 5 s (102 irreducible k-points) to 26 s (2,038 irreducible k-points) on 4 vCPUs (AMD EPYC), summing to 43 s.", "Together these used 61 vCPU-minutes."]}}